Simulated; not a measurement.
{"material": "HfO2 with Sc on 3.12% of the cation sites and Ta on 3.12% of the cation sites, stress-free", "series": ["Fluorite oxides with 1 Sc on cation sites and 1 Ta on cation sites, in a cell of 32 formula units, stress-free: the host changes", "HfO2 with 1 X on cation sites and 1 Ta on cation sites, in a cell of 32 formula units, stress-free: the element X changes", "HfO2 with 1 Sc on cation sites and 1 X on cation sites, in a cell of 32 formula units, stress-free: the element X changes", "HfO2 with n Sc on cation sites and n Ta on cation sites, in a cell of 32 formula units, stress-free: the number n changes"], "method": "Plane-wave PAW DFT in our DFT code, with static nuclei, in a neutral periodic cell of 32 formula units, Hf30ScTaO64. Structures were searched with the learned potential PET-MAD, which also proposed the steps, and relaxed on r²SCAN+rVV10's forces at the k-point (¼, ¼, ¼). Values in r²SCAN, PBEsol and LDA are each relaxed again in that functional, on its own lattice, and HSE06's are single points on the r²SCAN+rVV10 structures. Energies, gaps and charges are taken on four k-points that include Γ, after a search for lower electronic states, which also tries spin in the main method, and in the others if the gap is narrow. A gap is between the last filled and the first empty level there, a defect's included. The smooth cutoff is centred at 570 eV, or 510 eV in HSE06. The cell's edges are free and its angles held, but for the monoclinic phase's own. The polar phase's long axis is a, its polar and spacer layers alternate along b, and its polar axis is c. Space groups are those of the pure oxides. Each phase was tested for a plateau by relaxing its atoms further, towards 0.001 eV/Å, and then its cell if they moved, and any fall of over 0.5 meV per formula unit was kept. The cations are in one fixed quasi-random arrangement. Coordinations are Hoppe's effective ones, with their weighted bond lengths. The search for the tetragonal phase leans against forms in which Hf and Zr lose their eighth bond, and of two searches for a sevenfold phase, one that keeps it whole is preferred to one that half collapses. Two cells' levels are lined up by the mean electrostatic potential at their O atoms. There is no vibrational, surface or interface energy.", "known_errors": ["The checks against measurements give mean differences, for r²SCAN+rVV10 unless another method is named. Our marks were set beforehand. A value's is in brackets, and changes between compositions or stresses have to be within 50% of their size, with 80% going the right way.", "The polar phase's lattice constants, against measured ones of HfO2 with Ce, Y or Zr and of ZrO2: 0.6% off on 16 values (mark 1%). This met our marks.", "The HSE06 gap, against a film of Hf0.5Zr0.5O2: 6% too high on 1 value (mark 10%). This met our marks.", "The tetragonal phase's energy over the monoclinic's at 0 K, against the heats of that change in hot HfO2 and ZrO2: 28% too high on 2 values (mark 30%); the change is 98% off. This missed our marks.", "Whether the dopants with which one lab found a high remanent polarisation (Y, La, Sr, Ba, Nd, Sm and Er) favour polar over monoclinic HfO2, at 6.25%, more than those with a low one (Al, Ga, In, Mg, Co and Ni): 42 of 42 pairs go the right way. This met our marks. The order within either group wasn't tested.", "Which way HfO2's phases move with more Y, Sr, Ba, Mg or Ce, against experiment: 5 of 6 go the right way. This met our marks. The wrong one is Mg's.", "Other dopants weren't checked, nor the effects of vacancies or strain.", "VASP's r²SCAN+rVV10 differs by 6% on 23 energies (of 36 meV per formula unit on average).", "In undoped crystals, on 33 energies (of 47 meV per formula unit on average), the differences from the RPA are 6% for r²SCAN+rVV10, 33% for r²SCAN, 13% for PBEsol, 35% for LDA and 50% for HSE06.", "A doped cell's stress-free phases are searched twice, the second time harder. So a lower form may remain.", "Another quasi-random arrangement of the dopants changed 84 energies between phases by 24% on average, and 28 meV per formula unit at most."], "energy_over_the_polar_phase_meV_per_formula_unit": {"monoclinic (P2₁/c)": {"r²SCAN+rVV10": -45.0, "r²SCAN": -62.2, "PBEsol": -61.5, "LDA": -50.5, "HSE06": -69.8, "methods_agree_on_the_sign": "yes"}, "antipolar orthorhombic (Pbca)": {"r²SCAN+rVV10": -19.6, "r²SCAN": -15.7, "PBEsol": -16.6, "LDA": -18.6, "HSE06": -13.0, "methods_agree_on_the_sign": "yes"}, "tetragonal (P4₂/nmc)": {"r²SCAN+rVV10": 78.4, "r²SCAN": 76.2, "PBEsol": 72.9, "LDA": 67.4, "HSE06": 73.8, "methods_agree_on_the_sign": "yes"}, "non-polar orthorhombic (Pbcn)": {"r²SCAN+rVV10": 59.0, "r²SCAN": 13.8, "PBEsol": 56.2, "LDA": 116.6, "HSE06": -11.0, "methods_agree_on_the_sign": "no"}}, "lowest_of_these": {"r²SCAN+rVV10": "monoclinic", "r²SCAN": "monoclinic", "PBEsol": "monoclinic", "LDA": "monoclinic", "HSE06": "monoclinic"}, "r²SCAN+rVV10_over_the_polar_phase_in_two_other_quasi_random_arrangements_searched_once_meV_per_formula_unit": [{"monoclinic": -45.5, "antipolar": -20.1, "tetragonal": 76.4, "Pbcn": 57.5}, {"monoclinic": -45.6, "antipolar": -19.1, "tetragonal": 75.6, "Pbcn": 57.9}], "changes": {"from": "HfO2, stress-free", "the monoclinic (P2₁/c) phase's energy over the polar phase's, in meV per formula unit": {"r²SCAN+rVV10": -0.8, "r²SCAN": -0.5, "PBEsol": -0.7, "LDA": -0.9, "HSE06": -0.5, "methods_agree_on_the_sign": "too close to tell"}, "the antipolar orthorhombic (Pbca) phase's energy over the polar phase's, in meV per formula unit": {"r²SCAN+rVV10": 0.2, "r²SCAN": 0.3, "PBEsol": 0.1, "LDA": 0.0, "HSE06": 0.4, "methods_agree_on_the_sign": "too close to tell"}, "the tetragonal (P4₂/nmc) phase's energy over the polar phase's, in meV per formula unit": {"r²SCAN+rVV10": -2.9, "r²SCAN": -6.5, "PBEsol": -2.4, "LDA": -0.9, "HSE06": -3.4, "methods_agree_on_the_sign": "too close to tell"}, "the non-polar orthorhombic (Pbcn) phase's energy over the polar phase's, in meV per formula unit": {"r²SCAN+rVV10": -6.9, "r²SCAN": -6.6, "PBEsol": -6.4, "LDA": -6.4, "HSE06": -6.9, "methods_agree_on_the_sign": "yes"}, "the polar phase's gap, in eV": {"r²SCAN+rVV10": -0.77, "r²SCAN": -0.76, "PBEsol": -0.66, "LDA": -0.66, "HSE06": -0.78, "methods_agree_on_the_sign": "yes"}, "the polar phase's last filled and first empty levels, in eV": {"HSE06": [0.04, -0.74]}}, "phases": {"polar orthorhombic (Pca2₁)": {"search": "PET-MAD relaxed 51 starts, of which 51 kept this phase, and r²SCAN+rVV10 refined 2.", "r²SCAN+rVV10": {"a_b_c_A": [5.227, 5.013, 5.039], "volume_per_cation_site_A3": 33.01, "by_element": {"Sc": {"coordination": 6.7, "bond_A": 2.159, "bader_charge_e": 2.14}, "Hf": {"coordination": 6.8, "bond_A": 2.131, "bader_charge_e": 2.73}, "Ta": {"coordination": 6.6, "bond_A": 2.045, "bader_charge_e": 3.04}, "O": {"coordination": 3.4, "bond_A": 2.127, "bader_charge_e": -1.36}}, "mean_anion_shifts_from_fluorite_A": {"tetragonal_along_a": 0.351, "polar_along_c": 0.285, "antipolar_along_c": 0.286}, "rms_shift_from_the_pure_phase_A": 0.04}, "r²SCAN": {"a_b_c_A": [5.243, 5.024, 5.055]}, "PBEsol": {"a_b_c_A": [5.224, 5.012, 5.037]}, "LDA": {"a_b_c_A": [5.178, 4.972, 4.993]}, "gap_eV": {"r²SCAN+rVV10": 4.21, "r²SCAN": 4.22, "PBEsol": 3.72, "LDA": 3.71, "HSE06": 5.36}}, "monoclinic (P2₁/c)": {"search": "PET-MAD relaxed 51 starts, of which 51 kept this phase, and r²SCAN+rVV10 refined 2.", "r²SCAN+rVV10": {"a_b_c_A": [5.256, 5.085, 5.178], "angles_deg": [90.0, 90.0, 99.3], "volume_per_cation_site_A3": 34.14, "by_element": {"Sc": {"coordination": 6.6, "bond_A": 2.149, "bader_charge_e": 2.13}, "Hf": {"coordination": 6.7, "bond_A": 2.125, "bader_charge_e": 2.72}, "Ta": {"coordination": 6.6, "bond_A": 2.042, "bader_charge_e": 3.04}, "O": {"coordination": 3.4, "bond_A": 2.123, "bader_charge_e": -1.36}}}, "r²SCAN": {"a_b_c_A": [5.29, 5.108, 5.176], "angles_deg": [90.0, 90.0, 99.5]}, "PBEsol": {"a_b_c_A": [5.267, 5.092, 5.169], "angles_deg": [90.0, 90.0, 99.6]}, "LDA": {"a_b_c_A": [5.209, 5.043, 5.136], "angles_deg": [90.0, 90.0, 99.6]}, "gap_eV": {"r²SCAN+rVV10": 4.13, "r²SCAN": 4.1, "PBEsol": 3.6, "LDA": 3.61, "HSE06": 5.25}, "last_filled_and_first_empty_levels'_shifts_from_the_polar_phase_eV": {"HSE06": [0.04, -0.07]}}, "antipolar orthorhombic (Pbca)": {"search": "PET-MAD relaxed 51 starts, of which 51 kept this phase, and r²SCAN+rVV10 refined 2.", "r²SCAN+rVV10": {"a_b_c_A": [5.214, 4.986, 5.043], "volume_per_cation_site_A3": 32.78, "by_element": {"Sc": {"coordination": 6.8, "bond_A": 2.165, "bader_charge_e": 2.14}, "Hf": {"coordination": 6.8, "bond_A": 2.133, "bader_charge_e": 2.73}, "Ta": {"coordination": 6.8, "bond_A": 2.05, "bader_charge_e": 3.04}, "O": {"coordination": 3.4, "bond_A": 2.128, "bader_charge_e": -1.36}}}, "r²SCAN": {"a_b_c_A": [5.224, 5.0, 5.058]}, "PBEsol": {"a_b_c_A": [5.213, 4.985, 5.042]}, "LDA": {"a_b_c_A": [5.172, 4.943, 4.997]}, "gap_eV": {"r²SCAN+rVV10": 4.28, "r²SCAN": 4.26, "PBEsol": 3.76, "LDA": 3.77, "HSE06": 5.42}, "last_filled_and_first_empty_levels'_shifts_from_the_polar_phase_eV": {"HSE06": [-0.13, -0.07]}}, "tetragonal (P4₂/nmc)": {"search": "PET-MAD relaxed 51 starts, of which 50 kept this phase, and r²SCAN+rVV10 refined 9.", "r²SCAN+rVV10": {"a_b_c_A": [5.176, 5.047, 5.045], "volume_per_cation_site_A3": 32.95, "by_element": {"Sc": {"coordination": 6.3, "bond_A": 2.158, "bader_charge_e": 2.14}, "Hf": {"coordination": 6.6, "bond_A": 2.135, "bader_charge_e": 2.74}, "Ta": {"coordination": 5.2, "bond_A": 1.978, "bader_charge_e": 3.02}, "O": {"coordination": 3.2, "bond_A": 2.13, "bader_charge_e": -1.36}}, "rms_shift_from_the_pure_phase_A": 0.1, "share_of_Hf_and_Zr_with_eight_bonds_of_those_that_vacancies_allow": 0.97}, "r²SCAN": {"a_b_c_A": [5.196, 5.085, 5.061]}, "PBEsol": {"a_b_c_A": [5.169, 5.045, 5.043]}, "LDA": {"a_b_c_A": [5.101, 5.001, 4.999]}, "gap_eV": {"r²SCAN+rVV10": 4.49, "r²SCAN": 4.46, "PBEsol": 3.99, "LDA": 3.89, "HSE06": 5.64}, "last_filled_and_first_empty_levels'_shifts_from_the_polar_phase_eV": {"HSE06": [-0.16, 0.12]}}, "non-polar orthorhombic (Pbcn)": {"search": "PET-MAD relaxed 51 starts, of which 51 kept this phase, and r²SCAN+rVV10 refined 2.", "r²SCAN+rVV10": {"a_b_c_A": [5.712, 4.893, 5.2], "volume_per_cation_site_A3": 36.33, "by_element": {"Sc": {"coordination": 5.9, "bond_A": 2.106, "bader_charge_e": 2.15}, "Hf": {"coordination": 5.8, "bond_A": 2.08, "bader_charge_e": 2.74}, "Ta": {"coordination": 5.8, "bond_A": 1.988, "bader_charge_e": 3.06}, "O": {"coordination": 2.9, "bond_A": 2.077, "bader_charge_e": -1.36}}}, "r²SCAN": {"a_b_c_A": [5.736, 4.898, 5.218]}, "PBEsol": {"a_b_c_A": [5.714, 4.897, 5.196]}, "LDA": {"a_b_c_A": [5.645, 4.873, 5.145]}, "gap_eV": {"r²SCAN+rVV10": 4.82, "r²SCAN": 4.8, "PBEsol": 4.3, "LDA": 4.33, "HSE06": 5.96}, "last_filled_and_first_empty_levels'_shifts_from_the_polar_phase_eV": {"HSE06": [-0.38, 0.22]}}}, "r²SCAN+rVV10_structure_of_the_polar_phase": {"cell_A": [[10.454, 0.0, 0.0], [0.0, 10.026, 0.0], [0.0, 0.0, 10.079]], "fractional_positions": {"Sc": "0.0161 0.0079 0.0010", "Hf": "0.0171 0.0089 0.4993; 0.9833 0.2389 0.2483; 0.9847 0.2390 0.7510; 0.0157 0.5090 0.9999; 0.0152 0.5087 0.5007; 0.9830 0.7439 0.2511; 0.9830 0.7435 0.7524; 0.2319 0.0096 0.2481; 0.2322 0.0081 0.7510; 0.2631 0.2388 0.9967; 0.2667 0.2403 0.4998; 0.2337 0.5086 0.7507; 0.2665 0.7441 0.9984; 0.2656 0.7418 0.5011; 0.5157 0.0097 0.0004; 0.5166 0.0076 0.5000; 0.4854 0.2411 0.2516; 0.4837 0.2406 0.7500; 0.5167 0.5081 0.9995; 0.5169 0.5072 0.5010; 0.4836 0.7417 0.2490; 0.4846 0.7409 0.7497; 0.7345 0.0098 0.2486; 0.7346 0.0096 0.7509; 0.7677 0.2397 0.9997; 0.7677 0.2413 0.5006; 0.7337 0.5097 0.2498; 0.7345 0.5084 0.7505; 0.7680 0.7430 0.9993; 0.7658 0.7414 0.5007", "Ta": "0.2326 0.5091 0.2491", "O": "0.1329 0.1497 0.1266; 0.1179 0.1458 0.3751; 0.1328 0.1445 0.6238; 0.1210 0.1483 0.8733; 0.0696 0.4155 0.1874; 0.1877 0.4132 0.4239; 0.0675 0.4094 0.6792; 0.1841 0.4121 0.9328; 0.1388 0.6407 0.1287; 0.1179 0.6425 0.3730; 0.1335 0.6444 0.6251; 0.1167 0.6451 0.8768; 0.0678 0.9096 0.1845; 0.1851 0.9108 0.4312; 0.0661 0.9103 0.6793; 0.1849 0.9098 0.9287; 0.3815 0.1108 0.1251; 0.3673 0.1042 0.3748; 0.3829 0.1052 0.6245; 0.3681 0.1035 0.8748; 0.3127 0.3488 0.1872; 0.4355 0.3374 0.4332; 0.3158 0.3394 0.6809; 0.4324 0.3390 0.9323; 0.3792 0.6003 0.1279; 0.3614 0.6012 0.3715; 0.3834 0.6044 0.6237; 0.3678 0.6053 0.8752; 0.3176 0.8403 0.1795; 0.4349 0.8359 0.4317; 0.3164 0.8384 0.6814; 0.4357 0.8380 0.9325; 0.6320 0.1465 0.1252; 0.6177 0.1454 0.3748; 0.6332 0.1451 0.6249; 0.6162 0.1454 0.8754; 0.5654 0.4107 0.1818; 0.6849 0.4105 0.4311; 0.5662 0.4106 0.6816; 0.6835 0.4104 0.9316; 0.6315 0.6456 0.1249; 0.6148 0.6442 0.3753; 0.6333 0.6443 0.6251; 0.6181 0.6453 0.8749; 0.5648 0.9124 0.1826; 0.6847 0.9113 0.4316; 0.5655 0.9109 0.6813; 0.6833 0.9124 0.9327; 0.8806 0.1054 0.1253; 0.8683 0.1050 0.3745; 0.8834 0.1041 0.6241; 0.8652 0.1088 0.8724; 0.8186 0.3419 0.1807; 0.9361 0.3385 0.4317; 0.8170 0.3395 0.6809; 0.9357 0.3398 0.9326; 0.8846 0.6064 0.1256; 0.8661 0.6046 0.3760; 0.8836 0.6052 0.6257; 0.8675 0.6026 0.8758; 0.8145 0.8382 0.1832; 0.9349 0.8378 0.4323; 0.8149 0.8389 0.6816; 0.9323 0.8381 0.9301"}}, "notes_on_the_results": {"doubts": ["Of the Hf and Zr that could have eight bonds in the tetragonal cell, fewer keep them in r²SCAN (40%) than in r²SCAN+rVV10 (97%). So that cell has distorted there, and part of the difference between the functionals is one of structure."]}, "run_times": ["one phase's search with PET-MAD, and its r²SCAN+rVV10 relaxations in our DFT code, 20 runs (96 atoms): 108 to 874 s each on 8 vCPUs (AMD EPYC).", "tighter r²SCAN+rVV10 relaxations of the phases in our DFT code, 15 runs (96 atoms): 64 to 245 s each on 8 vCPUs (AMD EPYC, Intel Xeon).", "r²SCAN+rVV10 single points in our DFT code, with a search for lower electronic states and Bader charges (96 atoms): 1,169 s on 16 vCPUs (AMD EPYC).", "the phases, bands and saddle relaxed again in r²SCAN, in our DFT code, with steps from PET-MAD (96 atoms): 1,944 s on 8 vCPUs (AMD EPYC).", "tighter r²SCAN relaxations of the phases in our DFT code (96 atoms): 960 s on 8 vCPUs (Intel Xeon).", "r²SCAN single points in our DFT code, with a search for lower electronic states (96 atoms): 579 s on 16 vCPUs (AMD EPYC).", "the phases, bands and saddle relaxed again in PBEsol, in our DFT code, with steps from PET-MAD (96 atoms): 1,638 s on 8 vCPUs (AMD EPYC).", "tighter PBEsol relaxations of the phases in our DFT code (96 atoms): 669 s on 8 vCPUs (Intel Xeon).", "PBEsol single points in our DFT code, with a search for lower electronic states (96 atoms): 137 s on 16 vCPUs (AMD EPYC).", "the phases, bands and saddle relaxed again in LDA, in our DFT code, with steps from PET-MAD (96 atoms): 1,456 s on 8 vCPUs (AMD EPYC).", "tighter LDA relaxations of the phases in our DFT code (96 atoms): 252 s on 8 vCPUs (Intel Xeon).", "LDA single points in our DFT code, with a search for lower electronic states (96 atoms): 136 s on 16 vCPUs (AMD EPYC).", "HSE06 single points in our DFT code, with a search for lower electronic states (96 atoms): 76 s on one H200.", "r²SCAN+rVV10 single points in our DFT code, with a search for lower electronic states, 2 runs (96 atoms): 184 to 225 s each on 16 vCPUs (AMD EPYC, Intel Xeon).", "HSE06 single points in our DFT code, with a search for lower electronic states, 2 runs (96 atoms): 56 to 85 s each on one H100."]}